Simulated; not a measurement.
{"formula": "VCo9Al2", "space_group": "P4/mmm", "property": "magnetic moments under pressure", "method": {"name": "r²SCAN, from cells of slightly less and more volume with the shape and atoms relaxed, at 0 K", "program": "dft", "known_error": "In our tests of r²SCAN on three strongly magnetic metals, the net moment's fall with pressure was within 12% of the measured one in two of them, but three times too small in YFe₂, and in 29 crystals whose d ln m/d ln V was 1 or more, another meta-GGA found no magnetic order in half, and typically differed by a factor of two in the rest."}, "notes": ["The remaining notes are on the crystal's structure and ground state.", "r²SCAN puts the magnetic metals Cr, Fe and Co too low in energy beside many of their compounds, so one that has been made can seem unstable, most of all where that element is among its competing phases.", "r²SCAN can give a metal moments that are too large, or that the real one lacks, and can choose the wrong order."], "structure": {"cell": {"a": 3.567, "c": 10.697}, "sites": [["V", "1a", 0, 0, 0], ["Co", "1c", 0.5, 0.5, 0], ["Co", "2e", 0, 0.5, 0.5], ["Co", "2h", 0.5, 0.5, 0.3307], ["Co", "4i", 0, 0.5, 0.1631], ["Al", "2g", 0, 0, 0.332]], "relaxed_in": "r²SCAN", "starting_structure": "a guess, made by putting other elements into another crystal's structure, and relaxing or resizing it with learned potentials"}, "values": {"log_moment_slope_with_log_volume": 1.6, "hydrostatic_bulk_modulus_GPa": 145}, "ground_state": {"method": "r²SCAN", "program": "dft", "energy_above_hull_meV_per_atom": 120, "magnetic_order": "ferrimagnetic"}, "notes_on_the_results": {"notes": ["With 2% less and more volume (steps of 0.02 in ln V), and the shape and atoms relaxed, in the same magnetic order, the pressure changes by +2.92 and −2.86 GPa, which is a bulk modulus of 145 GPa. Each 1% of volume changes a by 0.25% and c by 0.49%.", "The integral of the spin density's size, which is 1.34 μB per atom, changes by −3.19% when squeezed and by +3.22% when stretched, so d ln m/d ln V is 1.60. The net moment changes by −0.358 and +0.393 μB per formula unit."]}, "run_times": {"this_property": ["r²SCAN relaxation in a fixed cell, 7 runs (12 atoms, 726 k-points, spin-polarised): from 27 s (2 steps) to 93 s (4 steps) on 16 vCPUs (Intel Xeon), summing to 5.5 min."]}}